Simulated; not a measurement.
{"formula": "ZnSiAsP", "space_group": "I2_12_12_1", "property": "Seebeck coefficient against doping and temperature", "of": {"carriers": "electrons"}, "method": {"name": "Boltzmann equation at a constant relaxation time, on r²SCAN's bands with spin–orbit coupling", "program": "The DFT code and BoltzTraP2 26.3.1"}, "notes": ["BoltzTraP2 interpolated the bands from 472 k-points that symmetry leaves distinct, and misses further points near the edges by about 1 meV.", "Each mass is that of one parabolic band with as many electrons and the same conductivity or Seebeck coefficient.", "The values without an axis are for grains of all orientations side by side.", "While one sign of carrier conducts, the coefficient depends on how the relaxation time changes with energy, and not on its length. The second set of values has scattering in proportion to the density of states, which in doped crystals missed measurements by more, nearly always falling short, and sometimes had the wrong sign.", "Doping only moves the Fermi level in the static crystal's bands, which is crude at 10²¹ per cm³. Phonon drag and polarons are left out, and whether the crystal can be so doped or so heated isn't calculated.", "The remaining notes are on the crystal's structure and ground state.", "The gap in r²SCAN is typically 20 to 30% too narrow, by our tests."], "caution": "Some of these results are doubtful; see the notes after them.", "structure": {"cell": {"a": 5.471, "b": 5.509, "c": 10.694}, "sites": [["Zn", "4c", 0, 0.25, 0.1175], ["Si", "4c", 0, 0.25, 0.6213], ["As", "4a", 0.26, 0, 0.25], ["P", "4b", 0.25, 0.5197, 0]], "relaxed_in": "r²SCAN", "starting_structure": "a calculated one from the Materials Project"}, "values": {"net_doping_per_cm3": [1e+18, 1e+19, 1e+20, 1e+21], "seebeck_coefficient_microvolt_per_K": {"300 K": [-446, -254, -107, -31], "600 K": [-557, -361, -183, -64], "900 K": [-623, -426, -238, -99]}, "seebeck_coefficient_with_scattering_by_density_of_states_microvolt_per_K": {"300 K": [-380, -192, -56, -5], "600 K": [-483, -288, -120, -18], "900 K": [-546, -349, -167, -35]}, "seebeck_coefficient_by_axis_microvolt_per_K": {"a": {"300 K": [-465, -280, -145, -36], "600 K": [-603, -406, -220, -74], "900 K": [-662, -465, -271, -112]}, "b": {"300 K": [-441, -249, -99, -35], "600 K": [-548, -352, -176, -71], "900 K": [-618, -421, -235, -106]}, "c": {"300 K": [-444, -251, -98, -24], "600 K": [-546, -350, -170, -50], "900 K": [-606, -409, -221, -80]}}, "conductivity_over_relaxation_time_1e18_per_ohm_m_s": {"300 K": [0.068, 0.67, 6.1, 51], "600 K": [0.062, 0.62, 5.9, 50], "900 K": [0.058, 0.58, 5.6, 49]}, "conductivity_over_relaxation_time_by_axis_1e18_per_ohm_m_s": {"a": {"300 K": [0.028, 0.27, 3.3, 47], "600 K": [0.034, 0.34, 3.8, 46], "900 K": [0.039, 0.39, 4.1, 46]}, "b": {"300 K": [0.076, 0.74, 6.4, 50], "600 K": [0.065, 0.64, 5.9, 49], "900 K": [0.059, 0.58, 5.6, 49]}, "c": {"300 K": [0.1, 1.0, 8.7, 57], "600 K": [0.087, 0.86, 7.9, 55], "900 K": [0.076, 0.76, 7.2, 52]}}, "undoped_seebeck_coefficient_microvolt_per_K": {"900 K": -35}, "undoped_seebeck_coefficient_with_scattering_by_density_of_states_microvolt_per_K": {"900 K": -206}, "undoped_seebeck_coefficient_by_axis_microvolt_per_K": {"a": {"900 K": 147}, "b": {"900 K": -64}, "c": {"900 K": -136}}, "undoped_conductivity_over_relaxation_time_1e18_per_ohm_m_s": {"900 K": 0.0016}, "undoped_conductivity_over_relaxation_time_by_axis_1e18_per_ohm_m_s": {"a": {"900 K": 0.0013}, "b": {"900 K": 0.0016}, "c": {"900 K": 0.0019}}, "undoped_carriers_of_each_sign_per_cm3": {"900 K": 1.5e+16}, "fermi_level_above_the_conduction_band_bottom_eV": {"300 K": [-0.07, 0.0, 0.1, 0.38], "600 K": [-0.2, -0.08, 0.07, 0.37], "900 K": [-0.35, -0.17, 0.03, 0.35]}, "conductivity_mass_in_electron_masses": {"300 K": [0.41, 0.42, 0.46, 0.55], "600 K": [0.46, 0.46, 0.48, 0.56], "900 K": [0.49, 0.49, 0.5, 0.58]}, "seebeck_mass_in_electron_masses": {"300 K": [0.69, 0.7, 0.84, 1.0], "600 K": [0.82, 0.83, 0.89, 1.1], "900 K": [0.91, 0.91, 0.95, 1.2]}, "highest_power_factor_over_relaxation_time_1e10_W_per_m_K2_s": {"300 K": 7.2, "600 K": 22, "900 K": 48}, "doping_at_that_power_factor_per_cm3": {"300 K": 2e+20, "600 K": 3e+20, "900 K": 1e+21}, "seebeck_coefficient_at_that_power_factor_microvolt_per_K": {"300 K": -86, "600 K": -117, "900 K": -99}, "with_a_coefficient_of_at_least_100_microvolt_per_K": {"highest_power_factor_over_relaxation_time_1e10_W_per_m_K2_s": {"300 K": 7.1, "900 K": 48}, "doping_at_that_power_factor_per_cm3": {"300 K": 1e+20, "900 K": 1e+21}, "seebeck_coefficient_at_that_power_factor_microvolt_per_K": {"300 K": -100, "900 K": -100}}, "gap_of_these_bands_eV": 1.37}, "ground_state": {"method": "r²SCAN", "program": "dft", "energy_above_hull_meV_per_atom": 8, "magnetic_order": "none"}, "notes_on_the_results": {"notes": ["The bands have a gap of 1.37 eV, against a gap of 1.41 eV without spin–orbit coupling.", "Within 0.3 eV of their bottom, the conduction bands have minima at a point near k = (0.11, 0, 1) (2 valleys) and at Γ (one valley, 0.07 eV higher). Here k is in the reciprocal axes of the conventional cell. Valleys with a barrier of under 15 meV between them count as one.", "The undoped values hang on the gap, and the coefficient above all on the assumption that electrons and holes have the same relaxation time. At 900 K they hold only for a perfect crystal, since a real one's defects can outnumber so few carriers. At 300 and 600 K the gap is too wide for the sums to give them.", "The highest power factor is sought among the dopings of 10¹⁷ to 10²¹ per cm³ that give the coefficient the carriers' own sign, and leave the Fermi level within 0.5 eV of the gap. At 900 K it is still rising at one of those limits. At 300 and 900 K its coefficient is under 100 μV/K in size, so the carriers' own conduction of heat would leave a poor thermoelectric."], "on_the_method": {"known_error": "In our only tests with gaps over 1 eV in r²SCAN, on three oxides and TiCoSb, whose gaps reach 2.2 eV, it fell short of all 14 measured coefficients, typically by a third."}}, "run_times": {"this_property": ["r²SCAN+SOC single point with band energies, 4 runs (8 atoms, 72 k-points): from 11 s (bands at 22 k-points) to 56 s (bands at 255 k-points) on 16 vCPUs (AMD EPYC), summing to 2.0 min.", "BoltzTraP2, band interpolation and Boltzmann transport (8 atoms, 16 bands, 472 irreducible k-points): 24 s on 4 vCPUs (AMD EPYC).", "BoltzTraP2, band interpolation and search for valleys (8 atoms, 16 bands, 472 irreducible k-points): 21 s on 4 vCPUs (AMD EPYC).", "Together these used 35 vCPU-minutes."]}}